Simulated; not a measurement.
{"formula": "Ba4Nb3VO12", "space_group": "Im-3m", "property": "magnetic ordering temperature, exchange couplings and magnons", "method": {"name": "r²SCAN linear response, with a classical Monte Carlo", "program": "The DFT code and UppASD 6.0.2", "known_error": "For each of ten metals of 3d elements in our tests, it gave too high an ordering temperature, by a factor of up to two, and for SrFeO₃ by four."}, "notes": ["These values belong to the calculated collinear order, which may well not be the real one, and another order would have others.", "The spins are turned slightly, with all the electrons free to relax, and the energy is mapped on E = −Σ J e·e over pairs of unit vectors, so a positive J favours parallel spins.", "The response is on a k-mesh of 343 points, with 212 empty bands and a smearing of 0.1 eV.", "The response leaves out the U with which the crystal was relaxed.", "The Curie–Weiss temperature is much rougher than an ordering temperature, and can have the wrong sign where couplings compete.", "A coupling's neighbours are the number of such pairs that an atom of its first site has, on average.", "The remaining notes are on the crystal's structure and ground state.", "r²SCAN+U can choose the wrong magnetic order, or give one to a crystal that really has none."], "caution": "Some of these results are doubtful; see the notes after them.", "values": {"curie_temperature_K": 229, "mean_field_temperature_K": 290, "curie_weiss_temperature_K": 290, "model_keeps_the_order": true, "magnon_bandwidth_meV": 138, "mean_spins_with_what_they_induce_μB": {"V": 2.0}, "chief_couplings": [{"pair": "V–V", "distance_Å": 7.08, "neighbours": 8, "J_meV": 0.6}, {"pair": "V–V", "distance_Å": 8.18, "neighbours": 6, "J_meV": 11.9}, {"pair": "V–V", "distance_Å": 11.56, "neighbours": 12, "J_meV": 1.1}]}, "structure": {"cell": {"a": 8.178}, "sites": [["Ba", "8c", 0.25, 0.25, 0.25], ["Nb", "6b", 0, 0.5, 0.5], ["V", "2a", 0, 0, 0], ["O", "12d", 0.25, 0, 0.5], ["O", "12e", 0.2583, 0, 0]], "relaxed_in": "r²SCAN+U (U = 1 eV on V)", "starting_structure": "a calculated one from the Alexandria database"}, "ground_state": {"method": "r²SCAN+U", "program": "dft", "energy_above_hull_meV_per_atom": 15, "magnetic_order": "ferromagnetic", "kind_of_order_is_decided_in_this_method": false}, "notes_on_the_results": {"notes": ["An oxide or a halide without a gap is often a false metal, whose couplings can be far from the real crystal's.", "In this calculation it is a metal.", "All of one atom's couplings add up to: V +74.9 meV. The model fades them out between 7 and 14 Å, and each sum is of the faded ones, though the chief couplings are given whole.", "In the model this order is stable against every small turn, so no spiral, canting or other order lies lower.", "The order's stiffness depends on distant couplings, which fade out of the model between 7 and 14 Å, so the Monte Carlo's figure is rough.", "The magnons are from linear spin-wave theory without anisotropy, and the stiffness D of ħω = Dq² is 858 meV Å². That is an exchange stiffness A of 2.5 pJ/m. But the long waves depend too much on distant couplings for that to be given as a value. The higher magnons would be broadened by the electrons' spin flips.", "The remaining notes are on the crystal's structure and ground state.", "The magnetic order is undecided, since the lowest states are too close to rank with confidence.", "The V ions lie on a symmetry axis and, by a rough count from the net moment, may have their d level partly filled. Uniform strains that split it led to no clearly lower state, but no run started from a Jahn–Teller distortion that alternates from ion to ion. So r²SCAN+U could have missed a gap that needs such a distortion, or an order of the orbitals or charges.", "The crystal comes out as a metal with its U, which suits insulators: a U favours moments, and an order of charges or orbitals that would open a gap can be missed."]}, "run_times": {"this_property": ["r²SCAN single point (20 atoms, 4×4×4 k-mesh, spin-polarised, light settings): 20 s on 4 vCPUs (AMD EPYC).", "r²SCAN single point with exchange couplings (20 atoms, 7×7×7 k-mesh, spin-polarised): 3.1 min on 16 vCPUs (AMD EPYC).", "UppASD, classical Heisenberg Monte Carlo temperature scan with the model's ground state and spin waves (1 spin and 25 couplings per cell, supercells of some thousands of spins): 36 s on 16 vCPUs (Intel Xeon).", "Together these used 61 vCPU-minutes."]}}